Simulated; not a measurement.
{"formula": "C11H8BrNO3", "space_group": "P-1", "property": "refractive index and optical absorption", "method": {"name": "r²SCAN+rVV10 by independent particles, moved to HSE06's gap, without excitons, local fields, phonons or spin–orbit coupling", "program": "dft", "known_error": "In our tests on three crystals of molecules or rare-gas atoms the refractive index was 6 to 9% too high, partly because their relaxed cells are denser than the measured ones."}, "notes": ["Local fields, which are strong in a molecule or a molecular ion, would lower the index most along its bonds, and can halve the birefringence, though they hardly changed a carbonate's.", "The onsets rest on HSE06's gap, which is too narrow in such crystals, and leave out excitons, which lower a real edge and so take back much of that error, or reverse it. In our two tests, that gap lay 0.3 and 0.4 eV above the measured edge of absorption.", "Coordinates of k are in the reciprocal axes of the conventional cell."], "caution": "The crystal's structure or ground state is in some doubt; see the notes after the results.", "values": {"refractive_index_at_long_wavelengths": 1.94, "electronic_permittivity": 3.77, "refractive_index_at_589_nm": 2.15, "refractive_index_at_589_nm_by_polarisation": {"at 42° from a": 1.56, "at 38° from c": 1.82, "at 9° from b": 2.84}, "birefringence_at_long_wavelengths": 0.877, "birefringence_at_589_nm": 1.283, "abbe_number": null, "onset_of_direct_absorption_at_1_per_μm_eV": 2.6, "onset_above_band_gap_eV": 0.01, "onset_of_direct_absorption_at_10_per_μm_eV": 2.96, "direct_absorption_at_589_nm_per_μm": 0, "efficiency_of_an_ideal_solar_cell_0.5_μm_thick_by_direct_absorption_percent": 8.1}, "structure": {"cell": {"a": 4.003, "b": 11.311, "c": 11.329, "alpha": 93.24, "beta": 95.74, "gamma": 90.49}, "sites": [["C", "2i", 0.025, 0.0828, 0.2111], ["C", "2i", 0.027, 0.5917, 0.751], ["C", "2i", 0.046, 0.2016, 0.1899], ["C", "2i", 0.0743, 0.7067, 0.7315], ["C", "2i", 0.1426, 0.9682, 0.6916], ["C", "2i", 0.1446, 0.4452, 0.1483], ["C", "2i", 0.1874, 0.9981, 0.1405], ["C", "2i", 0.2081, 0.2363, 0.0882], ["C", "2i", 0.229, 0.1525, 0.6044], ["C", "2i", 0.2543, 0.351, 0.0676], ["C", "2i", 0.3662, 0.2614, 0.6768], ["H", "2i", -0.0385, 0.8245, 0.4659], ["H", "2i", 0.111, 0.5223, 0.6915], ["H", "2i", 0.1736, 0.3096, 0.7203], ["H", "2i", 0.1999, 0.7322, 0.6566], ["H", "2i", 0.2978, 0.1676, 0.0291], ["H", "2i", 0.3812, 0.3775, -0.0073], ["H", "2i", 0.4244, 0.101, 0.5663], ["H", "2i", 0.4226, 0.7566, 0.2591], ["O", "2i", 0.062, 0.0823, 0.6844], ["O", "2i", 0.198, 0.5507, 0.1341], ["O", "2i", 0.329, 0.9162, 0.6291], ["N", "2i", 0.3298, 0.9267, 0.0889], ["Br", "2i", 0.4693, 0.6316, 0.435]], "relaxed_in": "r²SCAN+rVV10", "starting_structure": "a measured one from the Crystallography Open Database"}, "ground_state": {"method": "r²SCAN+rVV10", "program": "dft", "energy_above_hull_meV_per_atom": 356, "magnetic_order": "none"}, "notes_on_the_results": {"notes": ["Every transition is moved up by 1.01 eV, which makes the least direct gap 2.60 eV, as in HSE06. That is also its band gap, to within 0.02 eV.", "The transition across r²SCAN+rVV10's least direct gap, at the zone-boundary point k = (0.5, 0.5, −0.5), is weak: its Kane energy 2|p|²/m is 0.06 eV, as a mean over polarisations. The first transition at that point whose mean Kane energy is 1 eV or more lies 0.38 eV higher.", "Some polarisation reaches 1 per μm at 2.60 eV, and each has done so by 3.03 eV. But they don't all reach it at once until 3.24 eV.", "Up to 10 eV, the mean ε₂, smoothed by 0.1 eV, has peaks of 8.6 at 3.1 eV, 6.0 at 3.5 eV, 2.6 at 6.8 eV and 2.6 at 9.2 eV.", "The mean index rises by 0.3196 from 656 to 486 nm, for an Abbe number of 3.6, which doesn't count, since the crystal absorbs at or near those wavelengths.", "Sunlight (AM1.5G) offers 5.2 mA/cm² above the band gap of 2.59 eV, of which a film 500 nm thick on a mirror, with no reflection at its front, absorbs 3.8. With only the radiative loss of a perfect absorber with that gap, a film's efficiency would be 8.1%.", "The remaining notes are on the crystal's structure and ground state.", "In our tests on crystals of molecules, so narrow a gap in r²SCAN+rVV10 was typically 25 to 40% narrower than HSE06's, which may itself be too narrow."]}, "run_times": {"this_property": ["HSE06 single point with band energies (48 atoms, 20 k-points, bands at 5 k-points): 56 s on 32 vCPUs (Intel Xeon).", "r²SCAN+rVV10 single point with independent-particle optics (48 atoms, 40 k-points, 20-point k-mesh for the optics, 203 bands, k·p interpolation between the k-points): 58 s on 16 vCPUs (Intel Xeon).", "r²SCAN+rVV10 single point with independent-particle optics (48 atoms, 40 k-points, 1 k-point for the optics, 64 empty bands): 33 s on 16 vCPUs (Intel Xeon).", "Together these used 54 vCPU-minutes."]}}